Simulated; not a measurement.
{"formula": "SrSiP2", "space_group": "C2/c", "property": "orbital make-up of the electronic states", "method": {"name": "r²SCAN, with Löwdin's projections of the states", "program": "our DFT code", "known_error": "In our tests on 61 crystals, our DFT code and VASP agreed within 0.05 eV on a centre and 1 point on a share nine times in ten, but another choice of orbitals often changes a share by 10 to 60% of itself, and typically moves a centre by 0.1 eV, or by 0.3 for an early metal's d and 0.7 for a metal's p."}, "notes": ["Our DFT code projects the states on free atoms' orbitals, made orthogonal by Löwdin's method, and our own script averages over energy, so counts and shares are approximate.", "A shell's centre is the mean energy of the middle 80% of its filled states, over all its element's atoms, and its marks are the means around their 10% and 90% points. Its count includes its share of the bonds, so a formally empty shell has one too.", "Energies are from the valence-band top, and states are counted down to −17 eV. A shell may have gaps between its marks, so its centre is a mean and needn't be a level. Weight in a distant band can pull a mark far out, and the centre too.", "The shares of the highest filled and the lowest empty state are means over any states that are degenerate with them. Those within 0.3 eV can differ, since a flatter band nearby can outweigh that state.", "The rest of the states lies in shells that aren't named, such as most elements' outer s, or in no orbital, as between the atoms. Most metals' empty p shells aren't projected on, so their neighbours' counts and shares take in part of that weight.", "The empty d shell of Sr is projected on for the shares, and not for the counts.", "The d shell of Sr is wide enough to take in part of the neighbours' states, so its weight in the filled states can be too high.", "The remaining notes are on the crystal's structure and ground state.", "The gap in r²SCAN is typically 20 to 30% too narrow, by our tests."], "values": {"filled_shells": {"Si 3p": {"electrons_per_atom": 2.4, "centre_eV": null, "lower_mark_eV": null, "upper_mark_eV": -2.2}, "P 3p": {"electrons_per_atom": 4.2, "centre_eV": -2.3, "lower_mark_eV": -5.6, "upper_mark_eV": -0.5}}, "shares_within_0.3_eV_of_the_valence_band_top_percent": {"P 3p": 88, "Sr 4d": 7, "Si 3p": 1, "the rest": 4}, "shares_within_0.3_eV_of_the_conduction_band_bottom_percent": {"Sr 4d": 42, "Si 3p": 24, "P 3p": 12, "the rest": 22}, "shares_of_the_highest_filled_state_percent": {"P 3p": 90, "Sr 4d": 4, "Si 3p": 2, "the rest": 4}, "shares_of_the_lowest_empty_state_percent": {"Sr 4d": 42, "Si 3p": 26, "P 3p": 11, "the rest": 21}}, "structure": {"cell": {"a": 10.334, "b": 10.321, "c": 14.067, "beta": 100.64}, "sites": [["Sr", "8f", 0.027, 0.1792, 0.391], ["Sr", "8f", 0.2078, 0.4475, 0.115], ["Si", "8f", 0.1026, 0.1885, 0.6613], ["Si", "8f", 0.1451, 0.4365, 0.838], ["P", "4e", 0, 0.4273, 0.25], ["P", "4e", 0, 0.9421, 0.25], ["P", "8f", 0.0382, 0.3209, 0.9361], ["P", "8f", 0.1993, 0.0564, 0.5664], ["P", "8f", 0.2425, 0.1908, 0.2477]], "relaxed_in": "r²SCAN", "starting_structure": "a calculated one from the Alexandria database"}, "ground_state": {"method": "r²SCAN", "program": "our DFT code", "energy_above_hull_meV_per_atom": 0, "magnetic_order": "none"}, "notes_on_the_results": {"notes": ["Part of Si 3p lies far down, among the s bands, which pull its lower mark down to −10.5 eV, and can pull its centre too, which comes out at −5.42 eV, so neither is given as a value."]}, "run_times": {"this_property": ["Our DFT code, r²SCAN single point with density of states, 2 runs (32 atoms, 48 k-points, 256-point k-mesh for the density of states): 62 s to 1.9 min each on 16 vCPUs (AMD EPYC).", "Of these, the runs added for the analysis of the shells (methods run: r²SCAN) used 30 vCPU-minutes.", "Of these, the runs added for the analysis of the band edges (methods run: r²SCAN) used 17 vCPU-minutes.", "A calculation may also rest on runs that weren't added for it."]}}